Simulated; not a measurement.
{"formula": "KNa3Cu2P2", "space_group": "Pm", "property": "orbital make-up of the electronic states", "method": {"name": "r²SCAN, with Löwdin's projections of the states", "program": "our DFT code", "known_error": "In our tests on 61 crystals, our DFT code and VASP agreed within 0.05 eV on a centre and 1 point on a share nine times in ten, but another choice of orbitals often changes a share by 10 to 60% of itself, and typically moves a centre by 0.1 eV, or by 0.3 for an early metal's d and 0.7 for a metal's p."}, "notes": ["Our DFT code projects the states on free atoms' orbitals, made orthogonal by Löwdin's method, and our own script averages over energy, so counts and shares are approximate.", "A shell's centre is the mean energy of the middle 80% of its filled states, over all its element's atoms, and its marks are the means around their 10% and 90% points. Its count includes its share of the bonds, so a formally empty shell has one too.", "Energies are from the valence-band top, and states are counted down to −12 eV, or −17 for K 3p and P 3p. A shell may have gaps between its marks, so its centre is a mean and needn't be a level. Weight in a distant band can pull a mark far out, and the centre too.", "The shares of the highest filled and the lowest empty state are means over any states that are degenerate with them. Those within 0.3 eV can differ, since a flatter band nearby can outweigh that state."], "caution": "Some of these results are doubtful; see the notes after them.", "structure": {"cell": {"a": 5.546, "b": 5.277, "c": 5.972, "beta": 103.94}, "sites": [["K", "1a", 0, 0, 0], ["Na", "1a", 0.3582, 0, 0.6699], ["Na", "1b", 0.0891, 0.5, 0.3703], ["Na", "1b", 0.7329, 0.5, 0.6896], ["Cu", "2c", 0.553, 0.2529, 0.1894], ["P", "1a", 0.7849, 0, 0.4536], ["P", "1b", 0.317, 0.5, 0.923]], "relaxed_in": "r²SCAN", "starting_structure": "a calculated one from the Open Quantum Materials Database"}, "values": {"filled_shells": {"K 3p": {"electrons_per_atom": 6.0, "centre_eV": -14.37, "lower_mark_eV": -14.4, "upper_mark_eV": -14.3}, "Cu 3d": {"electrons_per_atom": 9.8, "centre_eV": -2.38, "lower_mark_eV": -3.4, "upper_mark_eV": -1.3}, "P 3p": {"electrons_per_atom": 4.6, "centre_eV": -1.94, "lower_mark_eV": -3.9, "upper_mark_eV": -0.4}}, "shares_within_0.3_eV_of_the_valence_band_top_percent": {"P 3p": 55, "Cu 3d": 34, "the rest": 11}, "shares_within_0.3_eV_of_the_conduction_band_bottom_percent": {"P 3p": 8, "Cu 3d": 3, "the rest": 89}, "shares_of_the_highest_filled_state_percent": {"P 3p": 72, "Cu 3d": 22, "the rest": 7}, "shares_of_the_lowest_empty_state_percent": {"P 3p": 5, "Cu 3d": 2, "the rest": 92}}, "ground_state": {"method": "r²SCAN", "program": "our DFT code", "energy_above_hull_meV_per_atom": 27, "magnetic_order": "none"}, "notes_on_the_results": {"notes": ["The highest energy at which K 3p holds most of the states is −14.29 eV, and the next band begins 3.85 eV above that.", "The rest of the states lies in shells that aren't named, such as most elements' outer s, or in no orbital, as between the atoms. At the conduction-band bottom it is so large that the named shells are a poor description. Most metals' empty p shells aren't projected on, so their neighbours' counts and shares take in part of that weight.", "The remaining notes are on the crystal's structure and ground state.", "At its size, the gap in r²SCAN is typically 20 to 40% too narrow, by our tests, and can be under half the real one."]}, "run_times": {"this_property": ["Our DFT code, r²SCAN single point with density of states (8 atoms, 180 k-points, 1,210-point k-mesh for the density of states): 23 s on 16 vCPUs (AMD EPYC)."]}}